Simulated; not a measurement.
{"formula": "Gd10Si8O3", "space_group": "P6/mmm", "property": "magnetic moments under pressure", "method": {"name": "r²SCAN, from cells of slightly less and more volume with the shape and atoms relaxed, at 0 K", "program": "dft", "known_error": "In our tests of r²SCAN on three strongly magnetic metals, the net moment's fall with pressure was within 12% of the measured one in two of them, but three times too small in YFe₂, and in 29 crystals whose d ln m/d ln V was 1 or more, another meta-GGA found no magnetic order in half, and typically differed by a factor of two in the rest."}, "notes": ["The remaining notes are on the crystal's structure and ground state.", "r²SCAN can choose the wrong magnetic order in a metal."], "caution": "The crystal's structure or ground state is in some doubt; see the notes after the results.", "structure": {"cell": {"a": 10.525, "c": 4.429}, "sites": [["Gd", "1a", 0, 0, 0], ["Gd", "3g", 0.5, 0, 0.5], ["Gd", "6l", 0.2119, 0.4238, 0], ["Si", "2d", "1/3", "2/3", 0.5], ["Si", "6k", 0.2233, 0, 0.5], ["O", "3f", 0.5, 0, 0]], "relaxed_in": "r²SCAN", "starting_structure": "a guess, made by putting other elements into another crystal's structure, and relaxing or resizing it with learned potentials"}, "values": {"log_moment_slope_with_log_volume": 0.01, "hydrostatic_bulk_modulus_GPa": 96.6}, "ground_state": {"method": "r²SCAN", "program": "dft", "energy_above_hull_meV_per_atom": 86, "magnetic_order": "ferrimagnetic", "kind_of_order_is_decided_in_this_method": false}, "notes_on_the_results": {"notes": ["With 2% less and more volume (steps of 0.02 in ln V), and the shape and atoms relaxed, in the same magnetic order, the pressure changes by +2.01 and −1.86 GPa, which is a bulk modulus of 96.6 GPa. Each 1% of volume changes a by 0.38% and c by 0.24%.", "The integral of the spin density's size, which is 3.55 μB per atom, changes by −0.03% when squeezed and by +0.03% when stretched, so d ln m/d ln V is 0.01. The net moment changes by +0.006 and −0.008 μB per formula unit.", "The remaining notes are on the crystal's structure and ground state.", "The magnetic order is undecided, since the lowest states are too close to rank with confidence."]}, "run_times": {"this_property": ["r²SCAN relaxation in a fixed cell, 5 runs (21 atoms, 275 k-points, spin-polarised): from 21 s (1 step) to 61 s (3 steps) on 16 vCPUs (AMD EPYC), summing to 3.4 min."]}}